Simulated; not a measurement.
{"formula": "V2O3", "space_group": "R-3c", "property": "the elastic constants, and the bulk, shear and Young's moduli", "method": {"name": "small strains, starting from the crystal as relaxed in r²SCAN", "program": "our DFT code", "run_in": "r²SCAN", "as_run": ["Our DFT code strained the relaxed crystal, in r²SCAN."], "in_general": "The cell is strained slightly along each independent direction, its atoms are relaxed, and the elastic constants are read from the stresses, in the ground state's own method and magnetic order. The moduli are Hill's means for a dense polycrystal at 0 K. They say how a perfect crystal gives at first, and nothing of when it yields or breaks. Our DFT code, VASP or ABINIT gives the forces and stresses, and our own scripts fit the constants to them. Outside our DFT code they also relax the atoms, and they correct VASP's stress for its cutoff.", "caveats": ["The ground state's runs didn't search the filling of the open d or f shell, so a state of lower energy, perhaps with a gap, may have been missed."]}, "notes": ["Our DFT code strained the relaxed crystal, in r²SCAN."], "values": {"bulk_modulus_in_GPa": 198, "shear_modulus_in_GPa": 91, "Young's_modulus_in_GPa": 237}, "structure": {"cell": {"a": 4.958, "c": 13.96}, "sites": [["V", "12c", 0, 0, 0.1539], ["O", "18e", 0.3124, 0, 0.25]], "relaxed_in": "r²SCAN", "starting_structure": "a measured one from the Crystallography Open Database"}, "notes_on_the_results": {"notes": ["Elastic constants in GPa (atoms relaxed under strains of about 2%, x along a and y in the plane of a and b, averaged over magnetic domains): C₁₁ = 301, C₁₂ = 116, C₁₃ = 153, C₃₃ = 355, C₄₄ = 96.4, C₁₄ = −18.9.", "A polycrystal, by Hill's mean: bulk modulus 198 GPa, shear modulus 90.9 GPa, Young's modulus 237 GPa, Poisson's ratio 0.30."]}, "run_times": {"this_calculation": ["Our DFT code, r²SCAN relaxation in a fixed cell for the elastic constants, 9 runs (20 atoms, 770 k-points, spin-polarised): from 4.4 min (4 steps) to 28 min (7 steps) on 16 vCPUs (AMD EPYC), summing to 1.7 h."]}}